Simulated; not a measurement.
{"formula": "C8H4FNO2", "space_group": "P2_1/c", "property": "relaxed structure and formation energy", "method": {"name": "r²SCAN+rVV10", "program": "dft", "known_error": "On molecular and organic crystals with hydrogen in our tests, none with a Hubbard U, it put 14 formation energies 0.1 eV per atom below their measured enthalpies, and made volumes 5% too small, on average. Its competing phases and elements may have used any of our builds. Put on one zero, their energies agreed within 0.13 meV per atom in nine of ten, but about one magnetic run in fifty ended in another state."}, "notes": ["The hull is built from a list of measured and predicted phases of these elements, in the same method. Most of those were relaxed by a learned potential and then loosely by DFT, which in a few left the potential's cell as it was.", "The formation energy leaves out zero-point energy, which matters with so much hydrogen, and in our tests those of compounds rich in N–H bonds lay 0.06 to 0.19 eV per atom below their measured enthalpies.", "The cohesive energy is relative to free atoms, and not to free molecules.", "An organic compound can lie far above the hull and still keep, since its bonds change only over high barriers.", "The groups are judged by their atoms' distances, and leave out bonds to metals.", "A label such as C1 counts that element's sites, in the structure's order.", "The formation energy is relative to graphite, H₂ molecules, O₂ molecules, N₂ molecules and F₂ molecules.", "Our list of phases has no other structure of this formula, so none was compared."], "caution": "Some of these results are doubtful; see the notes after them.", "structure": {"cell": {"a": 3.664, "b": 12.018, "c": 14.712, "beta": 89.02}, "sites": [["C", "4e", 0.009, 0.2164, 0.0677], ["C", "4e", 0.0173, 0.6782, 0.8915], ["C", "4e", 0.1185, 0.1622, 0.6941], ["C", "4e", 0.1679, 0.7252, 0.52], ["C", "4e", 0.1619, 0.1267, 0.1133], ["C", "4e", 0.2767, 0.2502, 0.7401], ["C", "4e", 0.2952, 0.1447, 0.2], ["C", "4e", 0.307, 0.6518, 0.0242], ["H", "4e", 0.1745, 0.0449, 0.0822], ["H", "4e", 0.2783, 0.5233, 0.928], ["H", "4e", 0.3859, 0.2357, 0.807], ["H", "4e", 0.4188, 0.0775, 0.2373], ["O", "4e", 0.2168, 0.6578, 0.5797], ["O", "4e", 0.4913, 0.6114, 0.0843], ["N", "4e", 0.1926, 0.6013, 0.9473], ["F", "4e", 0.0978, 0.0608, 0.7322]], "relaxed_in": "r²SCAN+rVV10", "before_relaxation": {"source": "a measured one from the Crystallography Open Database", "space_group": "P2_1/c", "cell": {"a": 3.796, "b": 11.993, "c": 14.991, "beta": 90.63}, "sites": [["C", "4e", 0.012, 0.2175, 0.0708], ["C", "4e", 0.0181, 0.6775, 0.8899], ["C", "4e", 0.1187, 0.1599, 0.694], ["C", "4e", 0.1705, 0.7245, 0.516], ["C", "4e", 0.1744, 0.1297, 0.1156], ["C", "4e", 0.2839, 0.2458, 0.7396], ["C", "4e", 0.3093, 0.1496, 0.2003], ["C", "4e", 0.3148, 0.6535, 0.0206], ["H", "4e", 0.187, 0.0561, 0.0875], ["H", "4e", 0.271, 0.5326, 0.9312], ["H", "4e", 0.377, 0.2303, 0.797], ["H", "4e", 0.42, 0.0905, 0.2323], ["O", "4e", 0.218, 0.6567, 0.5741], ["O", "4e", 0.4992, 0.615, 0.0802], ["N", "4e", 0.2018, 0.6021, 0.9454], ["F", "4e", 0.0897, 0.0579, 0.7312]]}}, "values": {"formation_energy_eV_per_atom": -0.322, "energy_above_hull_meV_per_atom": 299, "cohesive_energy_eV_per_atom": 5.47, "band_gap_eV": 1.99, "gap_is_direct": false, "least_direct_gap_eV": 2.04, "density_g_per_cm3": 1.69, "volume_Å3_per_atom": 10.12, "magnetic_order": "none", "covalent_groups_of_non_metals_per_formula_unit": {"C8H4FNO2": 1}, "dimensions_of_bonding": 0, "is_polar": false, "nearest_neighbours_Å": {"H–N": 1.03, "C–H": 1.08, "C–O": 1.21, "C–F": 1.34, "C–C": 1.38}, "neighbours": {"C1": "3 C (1 at 1.39, 1 at 1.40 and 1 at 1.46 Å)", "C2": "2 C at 1.38 and 1.40 Å and 1 N at 1.40 Å", "C3": "1 F at 1.34 Å and 2 C at 1.38 and 1.39 Å", "C4": "1 O at 1.21 Å and 2 C at 1.46 and 1.57 Å", "C5, C6 and C7": "1 H at 1.08 Å and 2 C at 1.39 Å (C–C–C 118 to 121°)", "C8": "1 O at 1.22 Å, 1 N at 1.36 Å (O–C–N 128°) and 1 C at 1.57 Å", "H1, H3 and H4": "1 C at 1.08 Å", "H2": "1 N at 1.03 Å, facing 1 O at 1.83 Å (N–H···O 166°)", "O1 and O2": "1 C at 1.21 to 1.22 Å", "N": "1 H at 1.03 Å and 2 C at 1.36 and 1.40 Å (C–N–C 110°)", "F": "1 C at 1.34 Å"}, "lowest_mixture_of_other_formulas": [{"formula": "C", "share_of_atoms": 0.438}, {"formula": "NH4HF2", "space_group": "Pmna", "share_of_atoms": 0.25, "formation_energy_eV_per_atom": -1.183, "structure_is_from": "the Materials Project"}, {"formula": "NH4HCO3", "space_group": "Pccn", "share_of_atoms": 0.156, "formation_energy_eV_per_atom": -0.965, "structure_is_from": "the Materials Project"}, {"formula": "CO2", "space_group": "Pa-3", "share_of_atoms": 0.094, "formation_energy_eV_per_atom": -1.384, "structure_is_from": "the Materials Project"}, {"formula": "C3H3O3N3", "space_group": "C2/c", "share_of_atoms": 0.062, "formation_energy_eV_per_atom": -0.711, "structure_is_from": "the Materials Project"}], "energy_above_that_mixture_meV_per_atom": 299}, "measured": ["Measured at 123 K: a = 3.796 Å, b = 11.993 Å, c = 14.991 Å and β = 90.63° (Mohamed et al., CrystEngComm, 2008; COD 7201754). The relaxed volume is 5.1% smaller. In the measured cell, the relaxed fractional coordinates put every atom but H within 0.09 Å of its measured place, and every H within 0.18 Å. A measured place of H is often rough, above all where it was found with X-rays, which hardly see H and put it too near the atom that it is bonded to."], "notes_on_the_results": {"notes": ["DFT reaches this structure both by itself and after a learned potential has taken the relaxation's first steps. No distortion of lower symmetry was looked for, except any that an order of spins or orbitals brings, so the crystal may be unstable against one.", "Its volume ends 5% smaller than in the measured structure from which it began. The calculation leaves out thermal and zero-point expansion.", "The strongest bonds, judged by their lengths, form separate C₈H₄O₂NF groups, and the shortest contact between those is H–O at 1.83 Å. Between atoms other than H it is O–N at 2.84 Å.", "No moments survive from a start with parallel spins.", "The band gap is indirect, from the zone-boundary point k = (0.5, 0.5, 0) to Γ. The least direct gap lies at the zone-boundary point k = (0.5, 0.5, 0). Here k is in the reciprocal axes of the conventional cell.", "In our tests on crystals of molecules, so narrow a gap in r²SCAN+rVV10 was typically 25 to 40% narrower than HSE06's, which may itself be too narrow."]}, "run_times": {"relaxation_and_ground_state": ["The learned potential PET-MAD, first guess at the structure, which DFT may not use (64 atoms): 34 s on 4 vCPUs (Intel Xeon).", "r²SCAN+rVV10 single point, 2 runs (64 atoms, 12 k-points, spin-polarised): 13 to 27 s each on 16 vCPUs.", "r²SCAN+rVV10 relaxation, 4 runs (64 atoms): from 13 s (64 k-points, 2 steps) to 55 s (12 k-points, 17 steps) on 16 vCPUs, summing to 1.8 min.", "r²SCAN+rVV10 single point with band energies, 2 runs (64 atoms, 20 k-points): 9 s (bands at 28 k-points) and 43 s (bands at 68 k-points) on 16 vCPUs.", "Together these used 55 vCPU-minutes."]}}